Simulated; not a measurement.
{"formula": "GdFe3(BO3)4", "space_group": "P3_121", "property": "effective masses", "method": {"name": "r²SCAN+U without spin–orbit coupling or phonons, as the bare bands' conductivity masses, averaged over each edge's carriers at 300 K", "program": "The DFT code and BoltzTraP2 26.3.1"}, "notes": ["A carrier's mass is the harmonic mean over directions.", "The distance to the next band is the least at one k-point, among the states within 0.1 eV of the edge.", "Spin–orbit coupling on its heavy atoms can change the masses markedly.", "The moments are held in their order, which a real crystal may have lost at 300 K. Another order, even of nearly the same energy, can halve or double a heavy mass.", "Values are capped at 50 mₑ. A heavier mass is only rough, and the interpolation's noise can make it far too light.", "These masses can depend strongly on the U, and with the same U two codes differed by a quarter in one of our tests. Real carriers in such a crystal may hop as small polarons, which are left out.", "The remaining notes are on the crystal's structure and ground state.", "In our tests on oxides, the gap in r²SCAN with a U missed measured ones by 0.5 eV on average, and was about as often too wide as too narrow.", "r²SCAN+U can choose the wrong magnetic order, or give one to a crystal that really has none."], "caution": "Some of these results are doubtful; see the notes after them.", "structure": {"cell": {"a": 9.562, "c": 7.599}, "sites": [["Gd", "3a", 0.3339, 0, "1/3"], ["Fe", "3a", 0.8837, 0, "1/3"], ["Fe", "6c", 0.2122, 0.6637, 0.9897], ["B", "3b", 0.3318, 0, "5/6"], ["B", "3b", 0.7784, 0, "5/6"], ["B", "6c", 0.1236, 0.6749, 0.4868], ["O", "3b", 0.1879, 0, "5/6"], ["O", "3b", 0.922, 0, "5/6"], ["O", "6c", 0.0101, 0.535, 0.8532], ["O", "6c", 0.1207, 0.8151, 0.5133], ["O", "6c", 0.1448, 0.4748, 0.1584], ["O", "6c", 0.1462, 0.7846, 0.147], ["O", "6c", 0.2745, 0.6921, 0.4642]], "relaxed_in": "r²SCAN+U (U = 2.5 eV on Fe)", "starting_structure": "a measured one from the Crystallography Open Database"}, "values": {"electron_mass_mₑ": "over 50", "electron_masses_by_direction_mₑ": {"in the ab plane": "over 50", "along c": "over 50"}, "electron_density_of_states_mass_mₑ": 22, "effective_density_of_conduction_states_at_300_K_per_cm3": 2.5e+21, "distance_to_the_next_conduction_band_of_its_spin_eV": 0.0, "hole_mass_mₑ": 4.0, "hole_masses_by_direction_mₑ": {"in the ab plane": 3.6, "along c": 5.5}, "hole_density_of_states_mass_mₑ": 3.7, "effective_density_of_valence_states_at_300_K_per_cm3": 1.8e+20, "distance_to_the_next_valence_band_of_its_spin_eV": 0.0}, "ground_state": {"method": "r²SCAN+U", "program": "dft", "energy_above_hull_meV_per_atom": 9, "magnetic_order": "antiferromagnetic"}, "notes_on_the_results": {"notes": ["Electrons: 68 mₑ in the ab plane and 92 along c, with a harmonic mean of 74. Their density-of-states mass, with all bands and valleys, is 21.7 mₑ. At the edge's own wavevector, the next band of its spin lies 0.04 eV higher. Among the states within 0.1 eV of the edge, that vertical distance falls to zero.", "The magnetic cell is twice as large as the crystal's primitive cell. That folds the bands, so the next band can be the same one, brought from another wavevector."], "on_the_method": {"known_error": "We have no test on magnets or on bands as narrow as its electrons' and holes', whose masses depend strongly on the functional and the U, and whose real carriers often hop as small polarons."}}, "run_times": {"this_property": ["r²SCAN+U single point with band energies, 9 runs (120 atoms, 36 k-points, spin-polarised): from 2.8 min (bands at 12 k-points) to 26 min (bands at 104 k-points) on 16 vCPUs, summing to 2.7 h.", "BoltzTraP2, band interpolation and Boltzmann transport (120 atoms, 82 bands, 158 irreducible k-points): 7 s on 4 vCPUs (AMD EPYC).", "Together these used 44 vCPU-hours."]}}